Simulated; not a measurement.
{"material": "amorphous LaAlO₃", "defect": "Al in place of La", "method": "These results are calculated by density functional theory, in the hybrid HSE06 unless a key names another functional. The film is modelled by 6 periodic cells, with no surface, which were chosen from 8 for a low energy and a wide gap. First the learned potential PET-MAD-S 1.6 quenched them from the melt at about 60 K/ps, with springs to keep hot anions from pairing. r²SCAN then aged each by keeping whichever of over 100 local disturbances lowered it, and r²SCAN+rVV10 relaxed it to zero stress. Plain r²SCAN then relaxed its atoms once more. Each site is a random La atom of a cell. The film only relaxes about the defect, and isn't melted or annealed with it, so an impurity that was there during growth may be bonded otherwise. Our plane-wave PAW DFT code relaxed each charge at fixed volume and spin, first in r²SCAN (500 eV) from distorted starts and from the neighbouring charges' structures, and then in HSE06 (450 eV) from the best of those, at the k-point (¼, ¼, ¼), with Γ too for the band edges. Spin–orbit coupling and zero-point motion are left out. Charged cells have Kumagai and Oba's correction, and vertical levels that of Gake et al., both in our own code, with the film's dielectric constants from perturbation theory in r²SCAN, at Γ in one to three of its cells.", "known_error": "In our tests, mostly on vacancies, H and main-group guests in oxides and nitrides, a site's thermodynamic level in HSE06 moved by 0.05 eV in VASP at the same structures (root mean square), by 0.2 in a cell four times as large, and by 0.2 with 60% more starts, which moved a mean of six sites by 0.1. Most hardly moved, and a few by 1 eV or more. Those starts moved HSE06's vertical levels by 0.4 eV, and formation energies in both HSE06 and r²SCAN by 0.2, apart from two sites in Si₃N₄. Where we compared them, HSE06's gaps of such cells lay from about 1.5 eV under measured ones (SiO₂ and AlN) to about 1 over (Nb₂O₅), so whether a level near an edge is in a real film's gap isn't settled.", "check_against_measurements": "In HSE06, eleven vertical levels in amorphous oxides were 0.9 eV from measured absorption, photoemission and detrapping energies (root mean square), which misses our bar of 0.6, though an absorption also has the attraction that these leave out. The error in a change was 1.2 eV, against 2.1 for predicting none. HSE06's thermodynamic levels in two silicate glasses failed against redox potentials in melts: under 80% of pairs were in order, and changes were worse than predicting none. A melt compensates each charge and these cells don't, and the errors follow the defect's charge, by about 1 eV for each unit.", "definitions": "A level is the Fermi level at which two relaxed charges are equal in energy, whatever barrier lies between them. A vertical level keeps the atoms of its first charge, and has no attraction between electron and hole. Each method's edges are its own highest filled and lowest empty levels of the same cell with nothing added. They can be tail states, and they and the film's own traps can lie on the miscoordinated atoms that a fast quench leaves. U is the level at which a charge gains an electron less that at which it loses one. It is given only at sites where every carrier is on or beside the defect, and the spin on the Al changes in both steps with no bond between anions made or broken, so its mean needn't be the difference of the mean levels. A carrier counts as spread if under about half of it lies in a sphere of 15 atoms' volume. So small a cell can't hold a shallow, hydrogen-like state. A state with no unpaired electron is spin-restricted. Each method has its own state of each charge, which is the lowest that it found, except that one with a spread carrier has to be 0.7 eV lower to count, and one with a carrier trapped elsewhere 0.5 eV. Charges that weren't tried can be lower, as the film itself can trap further carriers. A bond is any contact within 0.45 Å of the covalent radii's sum that no third atom bridges at over 80°. Formation energies have the Fermi level at the method's own valence edge, and exchange atoms with fcc Al and double hcp La. They leave out what the glass itself gained, where undoing the defect shows a gain. If the Al held all the change, its formal valence would be the charge plus 3. An atom's spin or share is that in its Voronoi cell.", "charges_tried": ["+1", "0", "−1"], "site": "3 of 6", "place_angstrom": [11.36, 0.13, 5.2], "bonds_of_the_La_that_was_there_in_r2scan": "O at 2.34, O at 2.35, O at 2.39, O at 2.50, O at 2.69, O at 2.78, O at 2.97 Å", "the_host_cells_atoms_by_number_of_bonds_in_r2scan": {"Al": {"4": 19, "5": 2}, "La": {"6": 5, "7": 14, "8": 1, "9": 1}, "O": {"3": 23, "4": 38, "5": 2}}, "structure_before_relaxing_made_from_the_r2scan_host": {"lattice_angstrom": [[11.332, 0.289, -0.009], [0.288, 11.696, -0.043], [-0.014, -0.048, 11.391]], "positions_angstrom": {"Al1": [4.22, 6.89, 7.41], "Al2": [6.36, 9.76, 7.39], "Al3": [9.14, 10.61, 2.64], "Al4": [6.61, 5.69, 11.42], "Al5": [6.02, 2.15, 4.17], "Al6": [5.39, 3.03, 1.18], "Al7": [9.27, 9.07, 5.25], "Al8": [6.73, 0.78, 8.24], "Al9": [10.69, 9.24, 0.41], "Al10": [2.46, 10.74, 2.76], "Al11": [7.41, 11.11, 5.25], "Al12": [1.83, 2.21, 9.28], "Al13": [9.64, 5.77, 4.71], "Al14": [2.27, 3.76, 0.57], "Al15": [2.52, 9.67, 0.08], "Al16": [8.37, 2.14, 6.21], "Al17": [7.69, 10.4, 10.29], "Al18": [0.33, 8.42, 3.4], "Al19": [1.83, 5.72, 2.81], "Al20": [10.42, 1.6, 8.35], "Al21": [4.08, 7.48, 1.73], "La22": [7.16, 7.53, 2.71], "La23": [0.74, 7.24, 6.71], "La24": [10.28, 5.28, 1.05], "La25": [4.07, 8.84, 4.82], "La26": [1.41, 10.44, 8.62], "La27": [11.18, 1.09, 0.65], "La28": [5.16, 8.24, 10.09], "La29": [1.58, 6.44, 10.12], "La30": [5.7, 11.02, 2.06], "La31": [7.32, 6.85, 6.57], "La32": [8.86, 7.44, 9.9], "La33": [4.57, 4.0, 8.62], "La34": [3.71, 0.55, 6.22], "La35": [1.33, 3.65, 6.16], "La36": [4.19, 0.34, 10.24], "La37": [10.05, 4.83, 7.87], "La38": [4.44, 5.01, 4.81], "La39": [2.5, 2.06, 3.14], "La40": [8.19, 2.7, 10.36], "La41": [8.75, 2.63, 3.09], "O42": [0.9, 5.41, 8.15], "O43": [11.14, 5.66, 5.6], "O44": [5.4, 5.62, 7.05], "O45": [6.68, 6.4, 9.81], "O46": [0.99, 8.23, 8.74], "O47": [1.59, 5.32, 1.06], "O48": [2.4, 3.65, 10.2], "O49": [7.17, 2.9, 5.22], "O50": [5.68, 11.31, 8.11], "O51": [2.44, 10.52, 6.48], "O52": [1.12, 2.66, 1.25], "O53": [5.78, 10.42, 5.69], "O54": [2.11, 4.34, 3.9], "O55": [7.66, 9.73, 2.36], "O56": [4.38, 2.38, 4.61], "O57": [1.89, 9.23, 3.41], "O58": [7.91, 9.44, 6.34], "O59": [3.21, 10.84, 1.17], "O60": [9.77, 1.91, 5.15], "O61": [5.22, 8.37, 7.45], "O62": [3.37, 9.92, 9.95], "O63": [4.96, 8.77, 2.56], "O64": [3.75, 3.53, 1.46], "O65": [8.91, 7.47, 4.58], "O66": [0.89, 0.22, 2.89], "O67": [9.0, 2.55, 7.82], "O68": [10.5, 9.46, 2.22], "O69": [1.67, 1.52, 5.32], "O70": [3.71, 6.55, 9.04], "O71": [6.22, 3.98, 11.37], "O72": [3.38, 6.54, 3.02], "O73": [3.4, 4.09, 6.66], "O74": [10.83, 7.5, 11.33], "O75": [9.23, 0.47, 2.06], "O76": [9.17, 9.74, -0.37], "O77": [10.13, 1.41, 10.04], "O78": [1.7, 0.75, 10.23], "O79": [11.07, 11.86, 7.42], "O80": [11.04, 9.12, 5.07], "O81": [8.59, 5.1, 5.97], "O82": [5.89, 6.99, 4.61], "O83": [8.08, 6.33, 0.85], "O84": [9.42, 4.93, 10.08], "O85": [7.49, 0.6, 6.64], "O86": [9.46, 3.07, 0.93], "O87": [0.76, 9.86, 11.37], "O88": [0.43, 2.48, 8.23], "O89": [7.25, 9.23, 8.97], "O90": [6.58, 0.5, 3.95], "O91": [6.18, 2.37, 8.69], "O92": [3.1, 7.04, 6.08], "O93": [3.8, 11.29, 3.76], "O94": [7.56, 0.32, 9.71], "O95": [3.06, 8.03, 0.41], "O96": [5.42, 6.73, 0.87], "O97": [9.02, 10.65, 4.44], "O98": [5.25, 1.35, 0.69], "O99": [0.45, 6.73, 3.13], "O100": [9.46, 4.92, 3.2], "O101": [3.29, 1.79, 8.36], "O102": [9.52, 7.13, 7.76], "O103": [6.15, 10.3, -0.23], "O104": [6.32, 3.06, 2.68], "Al105": [11.36, 0.13, 5.2]}}, "gap_in_hse06_ev": 5.32, "gap_in_r2scan_ev": 4.25, "levels": [{"charges": "+1/0", "above_valence_edge_in_hse06_ev": 1.04, "below_conduction_edge_in_hse06_ev": 4.29, "above_valence_edge_in_r2scan_ev": 0.4, "notes_on_hse06": ["Here a carrier lies mainly on the film's atoms beyond the defect's first neighbours at charge +1, in a trap that the film has anyway or that the defect made."]}, {"charges": "0/−1", "above_valence_edge_in_hse06_ev": 5.38, "below_conduction_edge_in_hse06_ev": -0.06, "above_valence_edge_in_r2scan_ev": 4.58, "notes_on_hse06": ["Here it lies above the conduction edge, so charge −1 is at best metastable."]}], "vertical_levels": [{"from_charge": "−1", "to_charge": "0", "above_valence_edge_in_hse06_ev": 3.01, "below_conduction_edge_in_hse06_ev": 2.31}], "states_in_hse06": [{"charge": "+1", "unpaired_electrons": 1, "carriers": "some trapped elsewhere in the film", "lowest_of_the_charges_tried_at_fermi_levels": "below 1.04 eV", "formation_energy_in_r2scan_ev": 2.0, "correction_included_in_hse06_ev": -0.13, "bonds_of_the_added_Al": "O at 1.77, O at 1.79, O at 1.80, O at 1.82 Å", "atoms_with_most_spin": [{"atom": "O73", "spin": 0.58, "from_the_added_atom_angstrom": 5.2, "bonds": "La at 2.26, La at 2.39, La at 2.45 Å"}, {"atom": "O44", "spin": 0.37, "from_the_added_atom_angstrom": 7.3, "bonds": "Al at 1.79, La at 2.39, La at 2.48, La at 2.66 Å"}], "other_minima": [{"uncorrected_energy_over_this_in_hse06_ev": 0.82, "unpaired_electrons": 1, "carriers": "on or beside the defect"}], "unpaired_electrons_tried_in_either_method": [1], "starts": {"HSE06": 3, "r²SCAN": 10}, "largest_force_ev_per_angstrom": 0.026, "relaxed_positions_of_atoms_that_moved_over_0.15_angstrom": {"Al10": [2.19, 10.79, 3.15], "Al12": [1.98, 2.34, 9.27], "Al15": [2.38, 9.77, 0.22], "Al16": [8.54, 2.06, 6.16], "Al20": [10.68, 1.69, 8.21], "La25": [4.01, 8.92, 4.95], "La27": [11.29, 1.03, 0.53], "La33": [4.83, 4.06, 8.88], "La35": [1.59, 3.97, 6.3], "La38": [4.51, 5.08, 4.55], "La40": [8.38, 2.67, 10.31], "La41": [8.9, 2.56, 3.01], "O48": [2.56, 3.68, 10.31], "O49": [7.41, 2.8, 5.09], "O51": [2.93, 10.44, 6.71], "O52": [1.33, 2.46, 1.3], "O55": [7.61, 9.84, 2.23], "O56": [4.48, 2.51, 4.6], "O57": [1.88, 9.14, 3.55], "O59": [2.61, 11.01, 1.44], "O60": [9.98, 1.92, 5.12], "O62": [3.33, 10.04, 10.14], "O64": [3.8, 3.64, 1.65], "O66": [0.65, 0.2, 3.72], "O67": [9.18, 2.53, 7.74], "O69": [1.66, 1.79, 5.53], "O73": [3.78, 4.32, 6.76], "O77": [10.32, 1.29, 9.86], "O78": [1.8, 0.8, 10.09], "O79": [11.52, 12.17, 7.01], "O86": [9.64, 3.04, 0.85], "O87": [0.64, 9.87, 11.28], "O88": [0.58, 2.68, 8.24], "O91": [6.39, 2.41, 8.68], "O93": [3.69, 11.37, 3.89], "O97": [8.89, 10.57, 4.37], "O98": [5.06, 1.36, 0.75], "O101": [3.47, 2.01, 8.36], "O104": [6.45, 3.0, 2.61], "Al105": [11.52, 1.06, 5.35]}}, {"charge": "0", "unpaired_electrons": 0, "lowest_of_the_charges_tried_at_fermi_levels": "above 1.04 eV", "formation_energy_in_r2scan_ev": 2.4, "bonds_of_the_added_Al": "O at 1.78, O at 1.79, O at 1.79, O at 1.83 Å", "unpaired_electrons_tried_in_either_method": [0], "starts": {"HSE06": 1, "r²SCAN": 11}, "largest_force_ev_per_angstrom": 0.032, "relaxed_positions_of_atoms_that_moved_over_0.15_angstrom": {"Al10": [2.19, 10.75, 3.13], "Al15": [2.38, 9.75, 0.21], "Al16": [8.54, 2.06, 6.13], "Al20": [10.63, 1.64, 8.2], "La26": [1.54, 10.46, 8.52], "La27": [11.26, 1.01, 0.49], "La35": [1.42, 3.83, 6.23], "La40": [8.33, 2.7, 10.28], "La41": [8.9, 2.54, 2.98], "O49": [7.41, 2.79, 5.05], "O51": [2.92, 10.41, 6.69], "O52": [1.31, 2.43, 1.27], "O56": [4.5, 2.47, 4.54], "O57": [1.89, 9.09, 3.53], "O59": [2.62, 10.98, 1.43], "O60": [9.99, 1.91, 5.11], "O62": [3.33, 10.01, 10.14], "O66": [0.61, 0.11, 3.69], "O67": [9.16, 2.53, 7.72], "O69": [1.66, 1.65, 5.48], "O75": [9.28, 0.42, 1.93], "O77": [10.26, 1.26, 9.84], "O79": [11.47, 12.12, 6.99], "O80": [10.97, 8.94, 5.07], "O86": [9.63, 3.03, 0.83], "O87": [0.64, 9.85, 11.27], "O88": [0.55, 2.61, 8.24], "O91": [6.36, 2.43, 8.6], "O93": [3.69, 11.33, 3.86], "O98": [5.07, 1.32, 0.73], "O104": [6.49, 2.93, 2.55], "Al105": [11.49, 0.98, 5.32]}}, {"charge": "−1", "unpaired_electrons": 1, "carriers": "on or beside the defect", "formation_energy_in_r2scan_ev": 6.97, "correction_included_in_hse06_ev": 0.33, "bonds_of_the_added_Al": "O at 1.81, O at 1.82, O at 1.82 Å", "atoms_with_most_spin": [{"atom": "Al105", "spin": 0.59}], "other_minima": [{"uncorrected_energy_over_this_in_hse06_ev": -0.13, "unpaired_electrons": 1, "carriers": "some trapped elsewhere in the film"}], "unpaired_electrons_tried_in_either_method": [1], "starts": {"HSE06": 2, "r²SCAN": 15}, "largest_force_ev_per_angstrom": 0.037, "relaxed_positions_of_atoms_that_moved_over_0.15_angstrom": {"Al20": [10.54, 1.69, 8.34], "La26": [1.54, 10.44, 8.5], "O49": [7.32, 2.8, 5.13], "O51": [2.9, 10.35, 6.66], "O55": [7.63, 9.76, 2.22], "O60": [9.93, 1.9, 5.21], "O66": [0.94, 0.36, 2.73], "O69": [1.51, 1.51, 5.4], "O79": [11.36, 12.12, 7.24], "O80": [10.98, 8.92, 5.08], "O88": [0.49, 2.62, 8.3], "O97": [8.88, 10.52, 4.38], "Al105": [11.33, 0.79, 5.51]}}]}